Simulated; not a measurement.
{"formula": "Cs2RbCrH6", "space_group": "Fm-3m", "property": "altermagnetism and spin splitting", "method": {"name": "r²SCAN", "program": "dft", "known_error": "Its classing of a given order agreed with a second analysis for all 137 antiferromagnets in our tests, so it is as sure as the calculated order and structure."}, "notes": ["In the calculated order, spins are opposed in half of the Cr–Cr pairs at 6.40 Å and in all at 9.06 Å. The real crystal's pattern can be another.", "The remaining notes are on the crystal's structure and ground state.", "r²SCAN can choose the wrong magnetic order, or give one to a crystal that really has none."], "caution": "The crystal's structure or ground state is in some doubt; see the notes after the results.", "values": {"is_altermagnet": false, "largest_spin_moment_within_a_sphere_μB": 2.19}, "structure": {"cell": {"a": 9.056}, "sites": [["Cs", "8c", 0.25, 0.25, 0.25], ["Rb", "4a", 0, 0, 0], ["Cr", "4b", 0.5, 0.5, 0.5], ["H", "24e", 0.3059, 0, 0]], "relaxed_in": "r²SCAN", "starting_structure": "a calculated one from the Alexandria database"}, "ground_state": {"method": "r²SCAN", "program": "dft", "energy_above_hull_meV_per_atom": 0, "magnetic_order": "antiferromagnetic"}, "notes_on_the_results": {"notes": ["It isn't an altermagnet, since a translation takes one spin's atoms to the other's, which makes the two spins' bands the same at every k-point. None of the orders that were searched is one.", "The remaining notes are on the crystal's structure and ground state.", "Without a U, the gap in r²SCAN of a compound with moments on an open d shell can be several times too narrow."]}}